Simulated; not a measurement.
{"material": "amorphous SiO₂/largely crystalline HfO₂ with an oxide layer of 75% Ac and 25% Pm", "family": "dipole layers between amorphous silica and largely crystalline hafnia", "design": {"dopant": "Ac", "codopant": "Pm", "share": 25}, "added_cations_1e14_per_cm2": {"Ac": 5.44, "Pm": 1.81}, "method": "Learned potentials made this structure. NEP89 quenched the two films, and PET-MAD relaxed them, and then, with every mass set to 25 u, melted the middle of the stack at 5000 K, held it at 3200 K for 4.5 ps, cooled it to 1400 K in 9 ps and then to 100 K, and relaxed it. r²SCAN in our DFT code at 500 eV (PAW, Γ point, dipole correction) then relaxed it for up to 12 steps, towards 0.12 eV/Å. Atoms tagged 0 stayed where the potentials put them, and those tagged 2 moved as one body. The undoped stacks' and crystalline oxides' values were calculated beforehand in our DFT code, with the same PAW files. A threshold shift is the vacuum step of a blank, which is the same stack with a layer of HfO₂, less this stack's. The learned potential is poor for open 4f shells, so it melted La in place of Pm, and only the DFT relaxation tells the two apart. There Pm is trivalent, with its 4f electrons held in the core, so their levels are left out of the gap.", "check_against_measurements": "This method missed its check: for six elements, differences between mean shifts were 0.32 V off, where 0.25 was allowed and predicting no change gives 0.44. That supports a large change's direction, and not its size. The other quantities are unchecked. No measured shift was compared for Ac. No measured shift was compared for Pm.", "limits": "There is no silicon channel, gate metal or fixed charge, and the layer was put at the interface by hand. The potentials have no explicit long-range electrostatics. PET-MAD's energies favour large dipoles more than r²SCAN's do, so it probably exaggerates differences between layers. The slab's free faces can set its gap. The melt's height is fixed by an assumed volume for each oxide, which the added thickness mostly repeats.", "note": "This is one small glass. Its step scatters from glass to glass by 0.6 to 1.2 V, depending on the layer, so only the mean of many is a prediction. A state's shares are as our DFT code divides it among the atoms, and another division would give other shares.", "caution": "Some of these results are doubtful; see the notes after them.", "zero_of_the_shifts": "The blank only adds HfO₂ to HfO₂, which should shift nothing, yet its vacuum step lies 0.26 ± 0.05 V from that of the stack with no layer, for an unknown cause. So the zero of these shifts is unsure by about that much, and those from the blank were mostly more negative than the measured ones.", "threshold_shift_of_all_cells_V": {"mean": -0.536, "standard_error": 0.059, "cells": 127, "mean_from_the_stack_with_no_layer": -0.267}, "r2SCAN": {"vacuum_step_hafnia_less_silica_eV": -1.095, "slab_gap_eV": 3.674, "highest_filled_state_shares": {"O": 0.93, "Si": 0.01, "Hf": 0.01, "Pm": 0.01, "Ac": 0.05}, "lowest_empty_state_shares": {"O": 0.4, "Si": 0.0, "Hf": 0.6, "Pm": 0.0, "Ac": 0.0}, "threshold_shift_V": 0.005, "largest_force_left_eV_per_angstrom": 0.96, "dopants": {"Ac": {"effective_coordination_number": 5.83, "oxygen_bond_angstrom": 2.528, "share_of_its_oxygens_on_Si": 0.37, "share_of_its_oxygens_on_Hf": 0.57}, "Pm": {"effective_coordination_number": 5.62, "oxygen_bond_angstrom": 2.407, "share_of_its_oxygens_on_Si": 0.36, "share_of_its_oxygens_on_Hf": 0.55}}, "Si_O_Si_bridges": 44, "oxygens_on_one_Si": 8, "O_O_bonds": 0}, "structure_from_the_learned_potentials": {"cell_angstrom": [10.5, 10.5, 30.0], "elements": "O O O Si O O Si Si O O O O O O Si O O Si Si O O O Si O O Si Si Si Si O O O Si Si O O O O O O O O O Si O Si O O O O O O Si Si Si O Si O Si O Si O O Si O Si Si O O O O O O O Hf Hf O O O Hf O O O Hf O Hf Hf O O O O Hf O Hf O O Hf O Hf O Hf O O Hf O Hf O O O O O O Hf O O O O Hf Hf Hf O O O O O Hf O Hf O O O Hf Hf Hf O O Hf O Hf O O O O O Pm O O Ac O O Ac O Ac O Pm Ac Ac O O Ac O O O O", "tags": "01010100010011000111100111110000001010000111001100110011100000001111001121211112211112222111111121111222212212222111221122211112121121122122112111111111111111111111", "positions_angstrom": [[1.491, 1.993, 8.955], [3.369, 2.587, 10.696], [9.067, 2.102, 5.449], [4.425, 9.013, 12.184], [9.126, 8.83, 7.606], [1.13, 3.645, 12.109], [10.117, 4.784, 8.33], [3.852, 3.66, 6.618], [1.049, 8.034, 7.673], [4.524, 8.503, 10.626], [8.272, 7.332, 5.606], [5.706, 0.946, 8.176], [7.28, 2.177, 9.92], [9.754, 1.771, 10.383], [5.2, 6.271, 7.232], [8.322, 10.027, 5.411], [3.523, 3.583, 8.178], [0.578, 1.003, 9.882], [2.79, 3.31, 12.079], [8.448, 3.539, 12.065], [8.327, 6.622, 13.712], [2.605, 4.09, 5.706], [10.39, 8.672, 8.609], [0.275, 10.188, 9.026], [0.76, 6.169, 11.744], [8.412, 2.274, 11.125], [7.268, 10.098, 11.788], [0.801, 4.76, 10.95], [1.323, 4.971, 6.08], [8.034, 4.657, 5.803], [4.728, 7.453, 6.226], [4.507, 6.543, 8.68], [7.152, 0.854, 8.927], [3.943, 8.838, 6.522], [2.308, 7.498, 10.067], [4.949, 4.838, 6.528], [2.067, 4.554, 9.987], [9.481, 3.463, 7.626], [6.614, 1.457, 5.73], [8.233, 0.871, 7.708], [0.058, 4.29, 5.34], [7.348, 10.126, 10.112], [3.117, 2.193, 13.169], [3.738, 7.84, 9.356], [1.112, 4.947, 7.708], [1.286, 8.006, 6.061], [10.037, 4.676, 9.938], [1.363, 0.609, 11.215], [4.82, 10.1, 6.096], [6.773, 6.34, 7.494], [7.893, 1.069, 12.216], [10.232, 7.827, 9.976], [9.26, 3.594, 6.009], [5.319, 1.043, 6.586], [2.605, 3.129, 9.373], [1.02, 8.69, 12.168], [1.581, 10.194, 12.53], [9.29, 6.03, 7.691], [9.034, 8.709, 5.982], [0.013, 8.662, 5.332], [8.076, 6.075, 6.61], [2.578, 8.879, 5.672], [1.52, 6.485, 5.583], [8.101, 0.973, 6.085], [5.708, 10.09, 12.256], [0.988, 7.606, 10.994], [8.051, 8.07, 14.281], [9.249, 8.593, 15.372], [3.565, 8.89, 8.101], [4.25, 2.17, 6.19], [3.199, 10.012, 12.603], [8.029, 9.143, 12.906], [6.949, 5.408, 23.961], [5.53, 2.059, 18.331], [4.237, 5.645, 24.061], [4.669, 9.175, 20.243], [10.132, 3.717, 19.857], [0.493, 10.246, 20.575], [2.882, 5.791, 18.704], [4.353, 1.742, 24.1], [8.261, 0.294, 24.103], [2.637, 10.467, 16.718], [7.682, 4.009, 21.017], [9.457, 8.976, 20.311], [5.573, 9.395, 18.265], [7.018, 7.336, 23.275], [1.454, 3.601, 22.492], [5.315, 7.358, 24.494], [0.034, 3.526, 24.08], [4.292, 7.294, 16.275], [0.033, 7.285, 20.725], [1.649, 7.223, 19.314], [0.549, 1.479, 18.465], [9.746, 1.685, 20.022], [8.462, 1.298, 21.719], [4.862, 1.324, 15.098], [9.611, 9.116, 23.896], [2.64, 3.803, 20.723], [3.964, 5.575, 20.392], [2.938, 8.769, 19.207], [6.905, 3.766, 19.085], [8.077, 8.094, 24.668], [8.364, 6.218, 22.13], [9.227, 5.145, 23.655], [5.744, 1.992, 22.668], [3.701, 2.591, 19.316], [2.767, 2.152, 23.019], [4.947, 5.432, 22.246], [7.399, 2.78, 14.765], [2.382, 5.058, 23.498], [3.031, 0.034, 24.26], [8.536, 9.049, 22.186], [6.439, 3.914, 22.513], [5.151, 7.183, 19.938], [3.418, 9.582, 21.914], [2.864, 2.953, 17.631], [10.31, 6.805, 24.141], [4.226, 8.972, 23.73], [1.821, 10.39, 18.48], [6.863, 0.457, 18.571], [4.684, 3.693, 24.575], [5.545, 0.053, 24.221], [8.072, 3.332, 23.559], [3.218, 0.754, 19.757], [7.839, 5.54, 19.027], [9.32, 5.474, 20.354], [5.16, 3.914, 20.123], [9.438, 1.837, 23.437], [6.241, 4.395, 17.282], [0.259, 0.388, 24.048], [9.274, 5.776, 16.316], [5.992, 2.638, 16.197], [6.881, 0.152, 22.595], [9.669, 7.518, 17.15], [6.748, 8.308, 15.221], [2.93, 7.386, 23.956], [1.74, 0.256, 22.527], [4.917, 3.9, 14.93], [1.346, 6.863, 22.749], [5.851, 8.806, 22.327], [0.435, 1.908, 21.897], [0.128, 5.136, 22.093], [0.888, 8.832, 22.864], [4.431, 7.93, 13.35], [5.49, 2.664, 13.113], [10.238, 2.507, 15.592], [0.583, 8.685, 18.166], [3.5, 5.823, 14.581], [0.083, 6.124, 18.534], [0.882, 0.3, 13.832], [0.601, 3.992, 17.507], [2.557, 6.792, 21.131], [9.383, 4.594, 14.208], [6.126, 0.118, 20.548], [4.703, 9.452, 15.634], [6.22, 6.917, 17.597], [2.218, 1.96, 15.302], [8.134, 2.274, 18.786], [1.547, 4.601, 15.269], [8.92, 0.759, 14.923], [8.705, 10.485, 19.279], [7.125, 0.755, 16.592], [8.443, 8.032, 18.588], [3.752, 4.538, 12.444]]}, "structure_after_r2SCAN": {"cell_angstrom": [10.5, 10.5, 30.0], "elements": "O O O Si O O Si Si O O O O O O Si O O Si Si O O O Si O O Si Si Si Si O O O Si Si O O O O O O O O O Si O Si O O O O O O Si Si Si O Si O Si O Si O O Si O Si Si O O O O O O O Hf Hf O O O Hf O O O Hf O Hf Hf O O O O Hf O Hf O O Hf O Hf O Hf O O Hf O Hf O O O O O O Hf O O O O Hf Hf Hf O O O O O Hf O Hf O O O Hf Hf Hf O O Hf O Hf O O O O O Pm O O Ac O O Ac O Ac O Pm Ac Ac O O Ac O O O O", "tags": "01010100010011000111100111110000001010000111001100110011100000001111001121211112211112222111111121111222212212222111221122211112121121122122112111111111111111111111", "positions_angstrom": [[1.491, 1.993, 8.955], [3.417, 2.509, 10.636], [9.067, 2.102, 5.449], [4.553, 9.108, 12.045], [9.126, 8.83, 7.606], [1.296, 3.634, 12.089], [10.117, 4.784, 8.33], [3.852, 3.66, 6.618], [1.049, 8.034, 7.673], [4.706, 8.397, 10.569], [8.272, 7.332, 5.606], [5.706, 0.946, 8.176], [7.186, 2.192, 9.881], [9.68, 1.919, 10.201], [5.2, 6.271, 7.232], [8.322, 10.027, 5.411], [3.523, 3.583, 8.178], [0.494, 1.059, 9.851], [2.978, 3.264, 12.042], [8.31, 3.604, 11.971], [8.978, 6.687, 13.248], [2.605, 4.09, 5.706], [10.39, 8.672, 8.609], [0.252, 10.187, 9.055], [0.895, 6.135, 11.702], [8.356, 2.355, 11.029], [7.443, 10.11, 11.695], [0.919, 4.732, 10.923], [1.323, 4.971, 6.08], [8.034, 4.657, 5.803], [4.728, 7.453, 6.226], [4.507, 6.543, 8.68], [7.152, 0.854, 8.927], [3.943, 8.838, 6.522], [2.358, 7.529, 10.046], [4.949, 4.838, 6.528], [2.153, 4.546, 9.939], [9.481, 3.463, 7.626], [6.614, 1.457, 5.73], [8.233, 0.871, 7.708], [0.058, 4.29, 5.34], [7.467, 10.127, 10.023], [3.366, 2.158, 13.103], [3.787, 7.844, 9.353], [1.112, 4.947, 7.708], [1.286, 8.006, 6.061], [10.121, 4.676, 9.939], [1.097, 0.72, 11.289], [4.82, 10.1, 6.096], [6.773, 6.34, 7.494], [7.999, 1.107, 12.115], [10.25, 7.763, 9.931], [9.26, 3.594, 6.009], [5.319, 1.043, 6.586], [2.63, 3.092, 9.365], [1.043, 8.68, 12.064], [1.678, 10.15, 12.345], [9.29, 6.03, 7.691], [9.034, 8.709, 5.982], [0.013, 8.662, 5.332], [8.076, 6.075, 6.61], [2.578, 8.879, 5.672], [1.52, 6.485, 5.583], [8.101, 0.973, 6.085], [5.886, 10.086, 12.146], [1.014, 7.564, 10.94], [8.575, 8.022, 13.975], [9.732, 8.575, 15.076], [3.565, 8.89, 8.101], [4.25, 2.17, 6.19], [3.257, 10.079, 12.011], [8.35, 9.201, 12.704], [7.67, 5.049, 23.502], [6.27, 1.683, 18.135], [4.958, 5.286, 23.602], [5.414, 8.776, 19.825], [10.866, 3.417, 19.35], [1.241, 9.938, 20.166], [3.5, 5.356, 18.249], [5.075, 1.383, 23.641], [8.982, -0.066, 23.644], [3.314, 9.953, 16.478], [8.492, 3.607, 20.618], [10.205, 8.646, 19.8], [6.217, 9.087, 17.899], [7.74, 6.976, 22.815], [2.176, 3.242, 22.032], [6.037, 6.999, 24.035], [0.756, 3.166, 23.621], [4.82, 7.163, 16.038], [0.762, 6.94, 20.319], [2.327, 6.833, 18.882], [1.393, 1.184, 18.059], [10.478, 1.393, 19.542], [9.203, 0.934, 21.253], [5.167, 1.133, 14.81], [10.333, 8.756, 23.437], [3.335, 3.416, 20.254], [4.712, 5.184, 19.898], [3.622, 8.35, 18.893], [7.612, 3.408, 18.766], [8.799, 7.734, 24.208], [9.086, 5.859, 21.671], [9.949, 4.786, 23.195], [6.466, 1.633, 22.208], [4.467, 2.162, 19.049], [3.489, 1.792, 22.56], [5.669, 5.073, 21.787], [7.593, 2.719, 14.679], [3.104, 4.698, 23.039], [3.753, -0.325, 23.801], [9.258, 8.69, 21.726], [7.16, 3.554, 22.053], [5.843, 6.8, 19.542], [4.122, 9.166, 21.488], [3.884, 2.51, 17.236], [11.032, 6.446, 23.681], [4.948, 8.613, 23.271], [2.518, 9.981, 18.256], [7.588, 0.101, 18.173], [5.406, 3.333, 24.116], [6.266, -0.306, 23.761], [8.794, 2.973, 23.1], [3.943, 0.349, 19.5], [8.489, 5.184, 18.666], [10.017, 5.156, 19.89], [5.923, 3.455, 19.947], [10.16, 1.478, 22.978], [6.545, 4.116, 17.208], [0.981, 0.028, 23.589], [9.076, 5.911, 16.005], [6.142, 2.463, 16.038], [7.602, -0.207, 22.136], [10.289, 7.25, 16.686], [7.226, 8.063, 14.846], [3.652, 7.026, 23.497], [2.462, -0.104, 22.068], [5.112, 3.853, 14.858], [2.068, 6.504, 22.29], [6.573, 8.447, 21.868], [1.148, 1.581, 21.43], [0.833, 4.758, 21.628], [1.61, 8.472, 22.404], [4.475, 8.2, 13.357], [5.742, 2.786, 13.062], [10.825, 2.534, 15.314], [1.188, 8.396, 17.952], [3.692, 5.987, 14.412], [0.67, 5.828, 18.06], [1.197, 0.074, 13.794], [1.576, 3.788, 17.196], [3.258, 6.304, 20.668], [9.774, 4.643, 14.081], [6.889, -0.262, 20.126], [5.426, 9.288, 15.521], [6.924, 6.561, 17.095], [2.686, 1.343, 15.179], [8.856, 1.948, 18.301], [1.402, 5.522, 15.292], [9.286, 0.808, 14.662], [9.496, 10.198, 18.784], [7.433, 0.396, 16.186], [9.141, 7.76, 18.204], [3.97, 4.49, 12.323]]}, "notes_on_the_results": {"known_limit": "Where our DFT code holds a lanthanide's 4f shell in the core, it uses pslibrary's PAW files with an added f projector. That projector was set by agreement with VASP, so a repeat in VASP isn't wholly independent. "}, "run_times": ["melt and quench of 2 cells with the learned potential PET-MAD, 64 runs (164 atoms): 2,032 to 6,404 s each on 4 vCPUs (AMD EPYC, Intel Xeon).", "r²SCAN relaxation in our DFT code, 127 runs (164 atoms): 385 to 2,608 s each on 16 vCPUs (AMD EPYC, Intel Xeon).", "HSE06 single point in our DFT code, 4 runs (164 atoms): 927 to 1,540 s each on 16 vCPUs (AMD EPYC)."]}